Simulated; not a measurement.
{"molecule": "SeCl2", "what": "The cross section and rate for the ionisation of selenium dichloride by electrons, with its polarisability, in the gas", "formula": "Cl2Se", "about": "Each species is calculated as one molecule in vacuum, in its lowest form found. Molecules are chosen to fill series, and some have never been made.", "series": ["The ions of MCl2, in the gas", "The ions of SeClX, in the gas", "The ions of SeX2, in the gas", "The ions of SeOₙCl2, in the gas", "The ions of SeH₂₋ₙClₙ, in the gas", "The ions of SeMe₂₋ₙClₙ, in the gas", "The ions of SeEt₂₋ₙClₙ, in the gas", "The ions of Se(iPr)₂₋ₙClₙ, in the gas", "The ions of Se(tBu)₂₋ₙClₙ, in the gas", "The ions of Se(CF3)₂₋ₙClₙ, in the gas", "The ions of Se(vinyl)₂₋ₙClₙ, in the gas", "The ions of SePh₂₋ₙClₙ, in the gas", "The ions of Se(SiH3)₂₋ₙClₙ, in the gas", "The ions of Se(SiMe3)₂₋ₙClₙ, in the gas", "The ions of SeClₙ, in the gas", "The ions of SeCl₂₋ₙ(NCO)ₙ, in the gas", "The ions of SeCl₂₋ₙ(NH2)ₙ, in the gas", "The ions of SeCl₂₋ₙ(NHMe)ₙ, in the gas", "The ions of SeCl₂₋ₙ(NMe2)ₙ, in the gas", "The ions of SeCl₂₋ₙ(NEtMe)ₙ, in the gas", "The ions of SeCl₂₋ₙ(OMe)ₙ, in the gas", "The ions of SeCl₂₋ₙ(OEt)ₙ, in the gas", "The ions of SeCl₂₋ₙ(OiPr)ₙ, in the gas", "The ions of SeCl₂₋ₙ(SH)ₙ, in the gas", "The ions of SeCl₂₋ₙ(SMe)ₙ, in the gas"], "method": {"structure": "The lowest form found of the neutral, a singlet, from starts that the learned potential OrbMol-v2 proposed. It was relaxed in ωB97X-D3(BJ), in PySCF.", "cross_section": "The binary-encounter-Bethe (BEB) model of Kim and Rudd (Phys. Rev. A 50, 3954), a formula with no fitted constant, on the binding and kinetic energies of Hartree–Fock orbitals from PySCF 2.15.1. Those are in def2-TZVP. The level with the largest share (94%) of the orbital that ωB97X-D3(BJ)'s ion lacks is moved to ωB97M-V's vertical ionisation energy, as is any that lies above that, and the others keep Hartree–Fock's energies, which are often too deep. The rates depend strongly on those levels, so they're rougher than the peak. It's the total over all the ions that a collision gives, but leaves out excitation followed by autoionisation. Orbitals of like energies are listed together. Atoms beyond Ne have that basis uncontracted, and SBKJC core potentials, after Huo and Kim (Chem. Phys. Lett. 319, 576). Ionisation from those cores is left out.", "on_G₀W₀'s_levels": "The same sum, on ωB97X-D3(BJ)'s orbitals in that basis, with their binding energies from PySCF's G₀W₀ (density-fitted, by analytic continuation), and with no level moved. Each estimates a band of the photoelectron spectrum, without spin–orbit coupling, though beyond about 20 eV a real band often breaks up into satellites. Levels that DFT puts deeper than 40 eV only keep DFT's energies, and are marked so. A level's make-up is Löwdin's, in the free atoms' orbitals.", "dipole_and_polarisability": "ωB97M-V without its VV10 term, in PySCF, with all electrons in x2c-TZVPPall and diffuse functions. The polarisability is the electronic part alone, from the dipole in small static fields."}, "checks_against_measurements": ["On 13 measured peak cross sections of main-group molecules (etchants, CO2 and halides of Si, Ga, Ge and Sn), BEB on Hartree–Fock's levels is off by a mean of 1.54 Å² (20.6%), and it misses the limits that were set beforehand (20% in values, 50% in their differences, and 85% of those with the right sign). Its mean signed error is -9.8%, and its largest is 3.71 Å². Its differences between related molecules are 38% off, and 10 of the 11 that are clearly not zero have the right sign. On those 13, BEB on G₀W₀'s levels is off by 22.7%, and misses the limits too. On 7 more (alcohols, oxides of nitrogen and C2H2), which are too few to judge, the two are off by 12.5% and 20.6%, or 16.1% and 19.5% with a rough value for SiMe4.", "The rates, and the cross sections away from the peak, aren't checked.", "On 240 measured photoelectron bands up to 20 eV, of 50 small closed-shell molecules with no metal (matched in order), G₀W₀ is off by a mean of 0.24 eV (1.6%) and at most 1.0 eV, which passes the limit of 3% that was set beforehand. On 58 measured first bands of closed shells, many with heavy atoms, G₀W₀ is off by a mean of 0.15 eV (1.3%) and at most 0.5 eV, which passes the limit of 3% that was set beforehand. Radicals' aren't checked.", "On 16 measured polarisabilities (of hydrides, halides, three metallocenes and OsO4), ωB97M-V is off by a mean of 0.31 Å³ (3.6%), which passes the limit of 6% that was set beforehand, as do its trends. It had no case like this one, so this counts as unchecked."], "vertical_ionisation_energy_eV": {"ωB97M-V": 9.35, "PBE0-D3(BJ)": 9.23, "r²SCAN-D4": 9.11, "B2GP-PLYP-D3(BJ)": 9.28, "CCSD(T)": 9.35}, "Hartree–Fock_orbitals_[binding_eV,kinetic_eV,electrons]": [[9.7, 21.1, 2, "moved to the ionisation energy"], [12.8, 24.0, 4], [13.3, 23.6, 2], [14.7, 19.1, 2], [15.0, 19.4, 2], [15.8, 21.4, 2], [24.1, 15.8, 2], [30.0, 14.8, 2], [31.7, 12.0, 2]], "BEB_cross_section_Å²": {"10 eV": 0.128, "12 eV": 0.529, "15 eV": 1.58, "20 eV": 4.12, "30 eV": 7.3, "50 eV": 9.72, "70 eV": 10.0, "100 eV": 9.53, "200 eV": 7.26, "500 eV": 4.11, "1000 eV": 2.45}, "its_peak": {"eV": 66, "Å²": 10.1}, "BEB_rate_coefficient_for_Maxwellian_electrons_m³_per_s": {"kT = 2 eV": {"value": 3e-16, "with_the_methods'_highest_and_lowest_ionisation_energies": [3e-16, 3.4e-16]}, "kT = 3 eV": {"value": 2.3e-15, "with_the_methods'_highest_and_lowest_ionisation_energies": [2.3e-15, 2.5e-15]}, "kT = 5 eV": {"value": 1.5e-14, "with_the_methods'_highest_and_lowest_ionisation_energies": [1.5e-14, 1.5e-14]}, "kT = 10 eV": {"value": 7.4e-14, "with_the_methods'_highest_and_lowest_ionisation_energies": [7.4e-14, 7.6e-14]}}, "on_G₀W₀'s_levels": {"G₀W₀_levels_[binding_eV,kinetic_eV,electrons,make-up]": [[9.4, 21.6, 2, "66% Se 4p, 33% Cl 3p"], [12.2, 24.3, 4, "91% Cl 3p"], [12.5, 23.7, 2, "100% Cl 3p"], [13.6, 18.8, 2, "67% Cl 3p, 32% Se 4p"], [14.3, 19.3, 2, "58% Cl 3p, 33% Se 4p"], [15.1, 21.5, 2, "66% Cl 3p, 26% Se 4p"], [21.5, 16.3, 2, "51% Se 4s, 33% Cl 3s"], [25.7, 15.0, 2, "89% Cl 3s"], [27.2, 11.8, 2, "60% Cl 3s, 30% Se 4s"]], "BEB_cross_section_Å²": {"10 eV": 0.121, "12 eV": 0.515, "15 eV": 1.96, "20 eV": 4.75, "30 eV": 8.25, "50 eV": 10.8, "70 eV": 11.0, "100 eV": 10.4, "200 eV": 7.86, "500 eV": 4.42, "1000 eV": 2.63}, "its_peak": {"eV": 64, "Å²": 11.1}, "BEB_rate_coefficient_for_Maxwellian_electrons_m³_per_s": {"kT = 2 eV": 3.4e-16, "kT = 3 eV": 2.7e-15, "kT = 5 eV": 1.7e-14, "kT = 10 eV": 8.4e-14}, "agreement": "Its first level, at 9.37 eV, is within 1% of ωB97M-V's vertical ionisation energy. Its peak is 10% above that on Hartree–Fock's levels, and its rate at kT = 3 eV is 15% above theirs."}, "in_ωB97M-V": {"dipole_moment_D": 1.15, "mean_polarisability_Å³": 8.62}, "atoms_in_ωB97X-D3(BJ)_Å": "Se 0.000 0.000 0.000; Cl -0.001 -1.974 0.828; Cl 2.095 0.436 0.033", "run_times": ["ωB97X-D3(BJ) relaxations of a neutral species, with its vibrations, and its single points in four functionals and with spin–orbit coupling, and its ions at that structure, its Hartree–Fock orbitals and its dipole in small fields, in PySCF (3 atoms): 115 s on 4 vCPUs (AMD EPYC).", "ωB97X-D3(BJ) single points of a neutral and its cation, with the neutral's Hartree–Fock orbitals and G0W0 levels, in PySCF (3 atoms): 27 s on 4 vCPUs (AMD EPYC)."]}